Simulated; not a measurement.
{"formula": "Zr2Se3", "space_group": "C2/m", "property": "optical response and colour of a metal", "method": {"name": "r²SCAN", "program": "dft", "known_error": "In our tests on 21 metals, its reflectance near 633 nm missed the measured one by 4 percentage points in the median, but by 19 to 28 in copper, TiN and AuAl₂, and in an earlier test by 38 in VN."}, "notes": ["The spectrum is that of independent particles, without local fields or spin–orbit coupling. The free electrons' damping isn't calculated, but taken as 0.1 eV. The transitions between bands are smeared by 0.1 eV, and their lifetimes, which would smooth peaks and dips, are left out.", "A reflectance is a flat surface's at normal incidence, and the colour is that of its mirror reflection in daylight. They and ε are means over polarisations. The film is free-standing and has that mean ε, and the sunlight is AM1.5G. The sphere is far smaller than the wavelength, and a value for a range is a mean over photon energy. The dip is the lowest clear local minimum from 390 to 750 nm, and its place is only rough.", "The lowest plasmon is taken as the first energy at which ε₁ rises through zero with an ε₂ under 2, or under 5 if that zero is sharp. The strongest peak of energy loss can lie far higher. Over 8 eV ε₁ often grazes zero, so the plasmon can be many eV wide, and another zero could have counted. Its energy hasn't been tested against measurement.", "The remaining notes are on the crystal's structure and ground state.", "The crystal lies 12 meV per atom above another structure of this formula, one built by analogy with a form of Hf₂Se₃, in space group Cc."], "structure": {"cell": {"a": 6.541, "b": 11.31, "c": 6.65, "beta": 109.07}, "sites": [["Zr", "2a", 0, 0, 0], ["Zr", "2d", 0, 0.5, 0.5], ["Zr", "4g", 0, 0.3275, 0], ["Se", "4i", 0.2443, 0, 0.7473], ["Se", "8j", 0.2498, 0.3301, 0.7366]], "relaxed_in": "r²SCAN", "starting_structure": "a calculated one from the Materials Project"}, "values": {"unscreened_plasma_energy_of_free_electrons_eV": 3.72, "least_unscreened_plasma_energy_over_polarisations_eV": 2.97, "polarisation_of_plasmon_and_onset": "in the direction in which the crystal conducts best", "lowest_plasmon_eV": 19.43, "interband_onset_eV": null, "reflectance_percent": {"450 nm": 25, "550 nm": 21, "633 nm": 29, "650 nm": 31}, "permittivity_at_633_nm": {"ε1": 0.63, "ε2": 4.9}, "dip_in_reflectance": {"wavelength_nm": 540, "reflectance_percent": 21}, "interband_ε2": {"0.5 eV": 6.3, "0.75 eV": 17, "1 eV": 22, "1.25 eV": 16, "1.5 eV": 8.0, "2 eV": 4.6, "3 eV": 4.2, "5 eV": 8.6}, "colour_CIELAB": {"L*": 55, "a*": 8, "b*": -3, "C*": 8}, "sunlight_absorbed_by_an_opaque_piece_percent": 56, "daylight_through_a_10_nm_film_percent": 63, "width_of_hyperbolic_range_eV": 0.0, "absorption_of_a_small_sphere_in_water_um2_per_um3": {"400 to 700 nm": 20, "700 to 1350 nm": 13}, "mean_interband_ε2_from_800_to_2500_nm": 15}, "ground_state": {"method": "r²SCAN", "program": "dft", "energy_above_hull_meV_per_atom": 12, "magnetic_order": "none"}, "notes_on_the_results": {"notes": ["The free electrons' plasma energy is 3.72 eV (4.1 at 39° from a, 4.0 along b and 3.0 at 20° from c). The plasmon is given for light polarised in the direction in which the crystal conducts best. That polarisation's ε₁ first rises through zero at 1.97 eV, but with an ε₂ of 4.0 that is too damped to count as a plasmon. With such a loss a zero counts only if its width is under a fifth of its energy, and this one's width is 0.75 eV. The lowest zero that is sharp, or has little loss, is the plasmon at 19.43 eV.", "Up to 8 eV, the mean ε₂ of the transitions between bands has local peaks of 22 at 1.0 eV, 5.8 at 2.6 eV and 9.3 at 4.7 eV. For light polarised in the direction in which the crystal conducts best, the ε₂ of the transitions between bands is already over 1 at 0.3 eV, the lowest energy that is looked at, so no onset is given. A clear window, in which it stays under 1 just above the plasmon, is looked for only where the plasmon lies under 5 eV.", "At 633 nm, by axis, ε is −0.14 + 4.1i at 33° from a, 0.08 + 5.1i along b and 1.9 + 5.5i at 14° from c. Depending on the polarisation, the reflectance runs from 27 to 31%, a contrast of 4 points.", "Between 0.5 and 5 eV, a small sphere of it in water absorbs with its most prominent peak at 1.79 eV, where its cross-section for each volume is 30 μm² per μm³ and ε is −2.2 + 4.8i for the polarisation that absorbs most. By 5 eV that cross-section has risen further, to 39. The sphere's plasmon needs ε₁ near −3.5 and a small ε₂.", "From 0.54 eV to 1.10 eV, ε₁ is negative for one polarisation and positive for another, and that is the widest of several such stretches. But to count as hyperbolic it has to be larger in size than ε₂ in both, and no such range is 0.05 eV wide. Within that stretch it comes nearest at 0.64 eV, where ε is −31 + 12i at 54° from c and 17 + 21i at 35° from a."]}, "run_times": {"this_property": ["r²SCAN single point with independent-particle optics (10 atoms, 256 k-points, 86 empty bands): 86 min on 4 vCPUs (AMD EPYC)."]}}